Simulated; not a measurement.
{"formula": "Tl2Ba2Ca3Cu4O12", "space_group": "I4/mmm", "property": "band gap", "method": {"name": "HSE06, without phonons or spin–orbit coupling", "program": "dft", "known_error": "In our tests on nine magnetic oxides of copper, HSE06's gap was always wider than the measured one, by 1.4 eV on average."}, "notes": ["Whether the gap is direct is judged in the zone of the magnetic cell, which is twice as large as the crystal's primitive cell and folds its bands.", "Spin–orbit coupling, which is left out, may narrow or close this gap.", "In our tests on 202 insulators with thallium, it took 0.15 eV off the gap in the median, and up to 1.0.", "HSE06 with spin–orbit coupling isn't set up here for magnets.", "The remaining notes are on the crystal's structure and ground state.", "r²SCAN binds monovalent Cu in oxides too weakly against divalent Cu and the metal, by about 0.1 eV for each Cu atom in our test against measurement. So it makes Cu₂O unstable against CuO and Cu, though the real one is stable.", "Without a U, r²SCAN can turn an insulating oxide or halide with moments into a metal.", "r²SCAN can give a metal moments that are too large, or that the real one lacks, and can choose the wrong order."], "caution": "The crystal's structure or ground state is in some doubt; see the notes after the results.", "structure": {"cell": {"a": 3.84, "c": 42.665}, "sites": [["Tl", "4e", 0, 0, 0.2766], ["Ba", "4e", 0, 0, 0.1563], ["Ca", "2a", 0, 0, 0], ["Ca", "4e", 0, 0, 0.0745], ["Cu", "4e", 0, 0, 0.3904], ["Cu", "4e", 0, 0, 0.4629], ["O", "4e", 0, 0, 0.2285], ["O", "4e", 0, 0, 0.3236], ["O", "8g", 0, 0.5, 0.037], ["O", "8g", 0, 0.5, 0.1105]], "relaxed_in": "r²SCAN", "starting_structure": "a calculated one from the Materials Project"}, "values": {"band_gap_eV": 0.17, "gap_type": "indirect", "least_direct_gap_eV": 0.72, "band_gap_with_spin_orbit_eV": null, "sizes_of_the_largest_moments_within_atomic_spheres_μB": {"Cu": 0.65}}, "ground_state": {"method": "r²SCAN", "program": "dft", "energy_above_hull_meV_per_atom": 5, "band_gap_eV": 0.0, "band_gap_with_spin_orbit_eV": 0.0, "magnetic_order": "antiferromagnetic"}, "notes_on_the_results": {"notes": ["The remaining notes are on the crystal's structure and ground state.", "Learned potentials relaxed some other structures of this formula and put them higher, and DFT didn't calculate them, so one may still be lower."]}, "run_times": {"this_property": ["HSE06 single point with band energies, 3 runs (46 atoms, 20 k-points, spin-polarised): from 1.9 min (bands at 8 k-points) to 2.1 min (bands at 5 k-points) on 32 vCPUs (AMD EPYC), summing to 6.1 min.", "PBEsol+U single point, 2 runs (46 atoms, 9 k-points, spin-polarised): 20 to 27 s each on 4 vCPUs (AMD EPYC).", "PBEsol+U search for the lowest filling of the orbitals (46 atoms, 9 k-points, spin-polarised, light settings): 64 s on 4 vCPUs (AMD EPYC).", "Together these used 3.4 vCPU-hours."]}}